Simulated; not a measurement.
{"material": "amorphous Si₅₉Ca₄₁ oxynitride with 37% N", "family": "silicate glasses and oxynitrides", "design": {"base": "Si", "second": "Ca", "second_percent": 41, "third": null, "third_percent": 0, "fourth": null, "fourth_percent": 0, "nitrogen": 37}, "nominal_atomic_percent": {"Ca": 17.51, "N": 21.2, "O": 36.1, "Si": 25.19}, "method": "The learned potential PET-MAD-S 1.6 cooled 6 melts of about 101 atoms (starting temperature 3400 to 4300 K) at 75 to 96 K/ps, with its pressure corrected to DFT's, to 45% of their starting temperature, and then to 300 K in a few ps. r²SCAN+rVV10 then relaxed each glass's atoms and volume at 0 K. Springs kept the hot anions from pairing. So fast a quench leaves more disorder than a real glass has, and the composition may really crystallise or unmix. VASP then calculated the cells in r²SCAN+rVV10 at one k-point, without spin. A cell counts as relaxed if no force is over 0.15 eV/Å. A learned potential proposes how the ions follow a strain or a field, and directions in which it slides are pinned. That can leave one cell's modulus a fifth too high. The moduli are Voigt's averages, an upper bound. Neighbours are counted within 1.32 times the cation's usual distance to its three nearest anions, and their means are over the cations. The mean bond length averages each kind of bond's median. The formation energy is from the elements' crystals and molecules, whose runs had their own cutoff and k-meshes, with no correction. The electrons' responses are plain r²SCAN's. The spectrum is of independent electrons on a finer mesh, with the empty bands raised by HSE06's shift. Tauc's line is fitted where α is 30,000 to 200,000 per cm, and no gap is given where it ends well below the cells' lowest transitions. The index is at 633 nm, from ε∞ in a finite field, with that spectrum's dispersion.", "check_against_measurements": {"summary": "Against measurements on dense films and bulk glasses of oxides and oxynitrides, this method's mean error, and its root-mean-square error in a change, were: density 1% low and 5% (45 cases); Young's modulus 18% low and 21% (29 cases); index 1% high and 3% (34 cases); dielectric constant κ 3% low and 37% (76 cases); Tauc gap 13% low and 23% (31 cases, and 1 with no value). Over amorphous materials of all sorts, they were 1% high and 2% for 50 bond lengths, and 1% high and 13% for 53 coordination numbers. No formation energy or thermal conductivity was compared.", "properties": {"density": {"bar": "met", "least_change_taken_as_resolved": "12%"}, "Young's modulus": {"bar": "missed, with an error in a change of 21% (23% among films), against a bar of 11% and 64% for predicting no change", "least_change_taken_as_resolved": "26%"}, "refractive index": {"bar": "missed, with an error in a change of 4.1% among films, against a bar of 3.5% and 19% for predicting no change", "least_change_taken_as_resolved": "7%"}, "dielectric constant κ": {"bar": "missed, with an error in a change of 37% (45% among films), against a bar of 15% and 90% for predicting no change", "least_change_taken_as_resolved": "45%"}, "Tauc gap": {"bar": "missed, with an error in a change of 23%, against a bar of 9% and 39% for predicting no change", "least_change_taken_as_resolved": "26%"}, "mean bond length": {"bar": "missed, with an error in a change of 2.7% among films, against a bar of 2% and 22% for predicting no change", "least_change_taken_as_resolved": "4%"}, "mean coordination number": {"bar": "missed, with an error in a change of 13% (15% among films), against a bar of 10% and 69% for predicting no change", "least_change_taken_as_resolved": "17%"}}}, "density_g_per_cm3": {"mean": 2.91, "standard_error": 0.018, "cells": 6}, "youngs_modulus_gpa": {"mean": 97.613, "standard_error": 7.131, "cells": 6}, "refractive_index": {"mean": 1.795, "standard_error": 0.006, "cells": 4}, "static_dielectric_constant": {"mean": 10.968, "standard_error": 0.674, "cells": 4}, "tauc_gap_ev": {"mean": 5.036, "standard_error": 0.025, "cells": 4}, "mean_coordination": {"mean": 4.891, "standard_error": 0.041, "cells": 6}, "mean_bond_length_angstrom": {"mean": 2.074, "standard_error": 0.005, "cells": 6}, "formation_energy_ev_per_atom": {"mean": -2.472, "standard_error": 0.006, "cells": 6}, "reuss_lower_bound_on_youngs_modulus_gpa": 74.396, "neighbours": {"Ca": {"N": {"number": 1.792, "median_distance_angstrom": 2.508}, "O": {"number": 4.387, "median_distance_angstrom": 2.412}}, "N": {"Ca": {"number": 1.484, "median_distance_angstrom": 2.508}, "Si": {"number": 2.305, "median_distance_angstrom": 1.709}}, "O": {"Ca": {"number": 2.133, "median_distance_angstrom": 2.412}, "Si": {"number": 1.431, "median_distance_angstrom": 1.652}}, "Si": {"N": {"number": 1.941, "median_distance_angstrom": 1.709}, "O": {"number": 2.053, "median_distance_angstrom": 1.652}}}, "spectrum": {"note": "Near and below the gap it includes the defect states that so fast a quench leaves.", "photon_energy_ev": [4.0, 4.5, 5.0, 5.5, 6.0, 6.5, 7.0, 7.5, 8.0], "epsilon_2": [0.004, 0.006, 0.033, 0.121, 0.385, 0.725, 1.232, 1.759, 2.404]}, "notes_on_the_results": {"remarks": ["HSE06's highest filled and lowest empty levels at Γ, which may be a defect's, lie 4.07, 4.60, 4.01, 3.77 eV apart in the cells. It puts the six levels on each side of the gap 1.01 eV further apart, on average, than r²SCAN does.", "Tauc's line is fitted to the cells' mean r²SCAN spectrum of independent electrons, raised by that much, where α is 30,000 to 200,000 cm⁻¹. α first reaches 10,000 cm⁻¹ at 5.25 eV and 100,000 cm⁻¹ at 6.45 eV.", "The cells' own indices are 1.813, 1.786, 1.789, 1.791, and those cells' mean density is 2.916 g/cm³."]}, "run_times": ["melt and quench on the learned potential PET-MAD-S 1.6 (with VASP's single points, to correct its pressure), 6 runs (96 to 103 atoms): 3,739 to 9,101 s each on 4 vCPUs (AMD EPYC, Intel Xeon).", "r²SCAN+rVV10 relaxation in VASP, 6 runs (96 to 103 atoms): 338 to 842 s each on 16 vCPUs (AMD EPYC, Intel Xeon).", "r²SCAN response to a field in VASP, 4 runs (96 to 103 atoms): 751 to 1,898 s each on 16 vCPUs (AMD EPYC, Intel Xeon).", "r²SCAN+rVV10 force constants in VASP, 4 runs (96 to 103 atoms): 456 to 1,428 s each on 16 vCPUs (AMD EPYC, Intel Xeon).", "r²SCAN+rVV10 elastic constants in VASP, 6 runs (96 to 103 atoms): 591 to 1,304 s each on 16 vCPUs (AMD EPYC, Intel Xeon).", "HSE06 levels in VASP, 4 runs (96 to 103 atoms): 130 to 201 s each on 16 vCPUs (AMD EPYC, Intel Xeon).", "r²SCAN optical spectrum in VASP, 4 runs (96 to 103 atoms): 513 to 869 s each on 16 vCPUs (AMD EPYC)."]}